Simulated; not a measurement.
{"formula": "TbFe2Si2", "space_group": "I4/mmm", "property": "orbital make-up of the electronic states", "method": {"name": "r²SCAN, with Löwdin's projections of the states", "program": "our DFT code", "known_error": "In our tests on 61 crystals, our DFT code and VASP agreed within 0.05 eV on a centre and 1 point on a share nine times in ten, but another choice of orbitals often changes a share by 10 to 60% of itself, and typically moves a centre by 0.1 eV, or by 0.3 for an early metal's d and 0.7 for a metal's p."}, "notes": ["Our DFT code projects the states on free atoms' orbitals, made orthogonal by Löwdin's method, and our own script averages over energy, so counts and shares are approximate.", "A shell's centre is the mean energy of the middle 80% of its filled states, over all its element's atoms, and its marks are the means around their 10% and 90% points. Its count includes its share of the bonds, so a formally empty shell has one too.", "Energies are from the Fermi level, and states are counted down to −12 eV, or −17 for Tb 5d and Si 3p. A shell may have gaps between its marks, so its centre is a mean and needn't be a level. Weight in a distant band can pull a mark far out, and the centre too.", "Densities of states are of both spins, and are converged to about 5%, except beside narrow peaks and in dips. Those at the Fermi level are averaged over about 0.1 eV, so beside a steep edge they take in its tail.", "The rest of the states lies in shells that aren't named, such as most elements' outer s, or in no orbital, as between the atoms. Most metals' empty p shells aren't projected on, so their neighbours' counts and shares take in part of that weight.", "The d shell of Tb is wide enough to take in part of the neighbours' states, so its weight in the filled states and at the Fermi level can be too high.", "The remaining notes are on the crystal's structure and ground state.", "Tb is calculated as trivalent, with its 4f electrons held in the core, so their moment and levels are left out. Its PAW file is pslibrary's, regenerated with an added f projector that was set by agreement with VASP.", "r²SCAN can give a metal moments that are too large, or that the real one lacks, and can choose the wrong order."], "values": {"filled_shells": {"Tb 5d": {"electrons_per_atom": 2.4, "centre_eV": -2.86, "lower_mark_eV": -8.1, "upper_mark_eV": -0.5}, "Fe 3d": {"electrons_per_atom": 6.8, "centre_eV": -2.75, "lower_mark_eV": -4.5, "upper_mark_eV": -0.8}, "Si 3p": {"electrons_per_atom": 3.1, "centre_eV": -3.42, "lower_mark_eV": -6.3, "upper_mark_eV": -1.1}}, "states_at_the_fermi_level_per_eV_per_atom": 0.27, "mean_states_per_eV_per_atom_in_ranges_from_the_fermi_level": {"−1.5 to 0 eV": 0.68, "−0.3 to 0 eV": 0.34, "0 to 0.3 eV": 0.32, "0 to 1.5 eV": 0.65}, "shares_at_the_fermi_level_percent": {"Fe 3d": 46, "Tb 5d": 24, "Si 3p": 21, "the rest": 9}, "states_at_the_fermi_level_per_eV_per_atom_of_its_element": {"Tb 5d": 0.32, "Fe 3d": 0.31, "Si 3p": 0.14}}, "structure": {"cell": {"a": 3.87, "c": 10.448}, "sites": [["Tb", "2a", 0, 0, 0], ["Fe", "4d", 0, 0.5, 0.25], ["Si", "4e", 0, 0, 0.3855]], "relaxed_in": "r²SCAN", "starting_structure": "a calculated one from the Materials Project"}, "ground_state": {"method": "r²SCAN", "program": "our DFT code", "energy_above_hull_meV_per_atom": 0, "magnetic_order_without_4f_moments": "ferromagnetic"}, "notes_on_the_results": {"notes": ["Within 1.5 eV of the Fermi level the density of states, per eV and atom and averaged over about 0.1 eV, is highest (1.28) at +1.00 eV. It stays above half of that from +0.73 to +1.23 eV. Within 1.5 eV of the Fermi level it is lowest (0.26) at +0.05 eV."]}, "run_times": {"this_property": ["Our DFT code, r²SCAN single point with density of states (5 atoms, 10×10×10 k-mesh, 18×18×18 k-mesh for the density of states, spin-polarised): 20 s on 16 vCPUs (AMD EPYC)."]}}